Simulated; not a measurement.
{"formula": "HfSnO4", "space_group": "I4_1md", "property": "lattice thermal conductivity", "of": {"temperature_K": 300}, "method": {"name": "the phonons' Boltzmann equation with three-phonon, four-phonon and isotope scattering, and wave-like tunnelling between branches, on forces from r²SCAN", "program": "The DFT code, phono3py 4.13 and FourPhonon 1.3, with our own scripts for the force constants", "known_error": "In our test of r²SCAN near 300 K on 44 crystals that are bonded in three dimensions, it lay typically 13% above single crystals' measured values and 50% above polycrystals', and one in ten was off by a factor of 2."}, "notes": ["The conductivity is a mean over directions, for the perfect lattice as it is at 0 K, whether or not that survives to this temperature.", "The force constants were fitted to the forces in 118 randomly displaced supercells, with Born charges found by perturbation theory with r²SCAN.", "The strongest bonds set the cubic forces' share, which says little of a loosely held atom.", "The carriers' medians are weighted by the heat that each mode carries, and that of the free path needn't be the product of the other two. These medians follow whichever modes still carry the heat, so more scattering can raise them.", "Branches are counted from the lowest at each wavevector.", "The phonons' mesh has 686 wavevectors, and a listed mode's share of the heat is that of all its equivalent wavevectors together. The modes nearest Γ also stand for the longer waves that the mesh misses, so their shares, and those of the lowest frequencies, depend on the mesh.", "Tunnelling between branches is in the conductivity, and is left out of the shares of the heat and of the medians.", "The crystal is taken as perfectly ordered, and any mixing of its elements on one kind of site, as in a solid solution, would usually lower the conductivity, and greatly if their masses differ widely.", "An element's sites are numbered in the order in which the structure lists them.", "Wavevectors q are in the reciprocal axes of the conventional cell.", "The values leave out spin–orbit coupling.", "The remaining notes are on the crystal's structure and ground state.", "The gap in r²SCAN is typically 20 to 30% too narrow, by our tests."], "caution": "The crystal's structure or ground state is in some doubt; see the notes after the results.", "values": {"conductivity_W_per_m_K": 20, "conductivity_by_axis_W_per_m_K": {"a": 18, "b": 18, "c": 25}, "isotopically_pure_conductivity_W_per_m_K": 21, "conductivity_in_100_nm_grains_W_per_m_K": 11, "conductivity_by_axis_within_one_100_nm_grain_W_per_m_K": {"a": 10, "b": 10, "c": 14}, "frequency_below_which_heat_is_carried_in_100_nm_grains_cm-1": {"50%": 110, "90%": 262}, "percent_of_heat_by_the_lowest_three_branches_in_100_nm_grains": 43, "lattice_thermal_diffusivity_mm2_per_s": 8.0, "isochoric_heat_capacity_MJ_per_m3_K": 2.55, "heat_carriers": {"median_free_path_nm": 67, "median_speed_km_per_s": 3.2, "median_lifetime_ps": 20, "percent_of_heat_capacity_that_carries_half_the_heat": 1.3}, "frequency_below_which_heat_is_carried_cm-1": {"50%": 71, "90%": 205}, "percent_of_heat_by_frequency_cm-1": {"0 to 50": 23, "50 to 100": 38, "100 to 150": 21, "150 to 200": 7, "200 to 250": 4, "250 to 300": 3, "over 300": 4}, "percent_of_heat_by_branch": {"1": 26, "2": 21, "3": 15, "4": 2, "5": 15, "6": 5, "7 to 36": 16}, "modes_that_carry_the_most_heat": [{"branch": 2, "at": "q = (1/7, 0, 0)", "equivalent_wavevectors": 4, "frequency_cm-1": 25, "speed_km_per_s": 3.4, "lifetime_ps": 280, "percent_of_heat": 4.8}, {"branch": 3, "at": "q = (0, 0, 1/7)", "equivalent_wavevectors": 2, "frequency_cm-1": 54, "speed_km_per_s": 7.1, "lifetime_ps": 94, "percent_of_heat": 3.8}, {"branch": 3, "at": "q = (1/7, 0, 1/7)", "equivalent_wavevectors": 8, "frequency_cm-1": 69, "speed_km_per_s": 6.2, "lifetime_ps": 32, "percent_of_heat": 3.1}, {"branch": 1, "at": "q = (1/7, 0, 1/7)", "equivalent_wavevectors": 8, "frequency_cm-1": 30, "speed_km_per_s": 2.9, "lifetime_ps": 140, "percent_of_heat": 3.0}, {"branch": 1, "at": "q = (1/7, 0, 0)", "equivalent_wavevectors": 4, "frequency_cm-1": 16, "speed_km_per_s": 2.2, "lifetime_ps": 370, "percent_of_heat": 2.5}, {"branch": 3, "at": "q = (1/7, 0, 0)", "equivalent_wavevectors": 4, "frequency_cm-1": 50, "speed_km_per_s": 6.9, "lifetime_ps": 35, "percent_of_heat": 2.4}, {"branch": 2, "at": "q = (1/7, 0, 1/7)", "equivalent_wavevectors": 8, "frequency_cm-1": 41, "speed_km_per_s": 3.8, "lifetime_ps": 64, "percent_of_heat": 2.4}, {"branch": 2, "at": "q = (0, 0, 1/7)", "equivalent_wavevectors": 2, "frequency_cm-1": 26, "speed_km_per_s": 3.3, "lifetime_ps": 230, "percent_of_heat": 1.9}], "heat_capacity_weighted_anharmonic_linewidth_percent_of_frequency": 1.2, "cubic_forces_at_classical_thermal_displacements_percent_of_harmonic": 14, "four_phonon_percent_of_heat_carrying_phonons_scattering": 4, "tunnelling_percent_of_conductivity": 2}, "structure": {"cell": {"a": 6.788, "c": 6.439}, "sites": [["Hf", "4a", 0, 0, 0], ["Sn", "4a", 0, 0, 0.4966], ["O", "8b", 0, 0.1952, 0.7461], ["O", "8b", 0, 0.1949, 0.25]], "relaxed_in": "r²SCAN", "starting_structure": "a calculated one from the Alexandria database"}, "ground_state": {"method": "r²SCAN", "program": "dft", "energy_above_hull_meV_per_atom": 50, "magnetic_order": "none"}, "notes_on_the_results": {"notes": ["The conductivity would be 4% higher without four-phonon scattering, and 2% higher in the relaxation-time approximation.", "Our own correction for the longest sound waves, which phono3py's mesh samples poorly, gives 13% of the conductivity.", "The grains' walls are taken to scatter every phonon. The conductivity in grains includes 0.49 W/(m K) of tunnelling, which was calculated again with the walls' scattering added to the modes' widths. The values by axis within one grain include tunnelling.", "By the fitted force constants, the lowest optical mode at Γ is 75 cm⁻¹, moving the atoms mostly perpendicular to c, with 50% of its kinetic energy on Hf, 33% on Sn and 17% on O (12% on O1); and the lowest mode of the waves that double the cell, at the zone-boundary point q = (0, 0, 1), is 57 cm⁻¹, moving the atoms mostly perpendicular to c, with 76% of its kinetic energy on Hf and 18% on Sn. A mode can be low because its atoms are heavy, so these shares needn't show which atom is held most loosely.", "A separate calculation of its harmonic spectrum, by frozen waves, found no imaginary mode at its own wavevectors.", "The remaining notes are on the crystal's structure and ground state.", "Learned potentials relaxed some other structures of this formula and put them higher, and DFT didn't calculate them, so one may still be lower."]}, "run_times": {"this_property": ["Drawing of randomly displaced supercells: 2 s on 4 vCPUs (Intel Xeon).", "r²SCAN single point, 62 runs: from 10 s (48 atoms, 4 k-points) to 46 s (48 atoms, 9 k-points) on 4 vCPUs, summing to 23 min.", "r²SCAN single point, 60 runs: from 8 s (60 atoms, 6 k-points) to 15 s (60 atoms, 2×2×2 k-mesh) on 16 vCPUs (AMD EPYC), summing to 11 min.", "r²SCAN DFPT permittivity and Born charges with their ground state (12 atoms, 4×4×4 k-mesh, further k-points of its own for the field's response): 20 s on 4 vCPUs (AMD EPYC).", "phono3py and FourPhonon, phonon Boltzmann transport with three-phonon scattering and randomly sampled four-phonon processes, after a fit of force constants to given forces (12 atoms, 686 three-phonon q-points): 3.3 min on 16 vCPUs (AMD EPYC).", "Together these used 5.5 vCPU-hours."]}}